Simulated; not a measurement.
{"formula": "RbAg3GeS4", "space_group": "P2_1/m", "property": "spin–orbit splittings at the band edges", "method": {"name": "r²SCAN with spin–orbit coupling", "program": "dft", "known_error": "In our tests on 11 semiconductors with no atom heavier than tellurium, r²SCAN's split-off energies were typically 5% under the measured ones (in Carrier and Wei, arXiv:cond-mat/0403409), while its gaps are usually too narrow, and its spin splittings have had only one test against measurement (Sakano et al., arXiv:1205.3005)."}, "notes": ["The bands, and so the gap, were made self-consistent with spin–orbit coupling, with no atom moved.", "The crystal has an inversion, which with time reversal keeps every level twofold, so no band's spins are split.", "Coordinates of k are in the reciprocal axes of the conventional cell.", "The remaining notes are on the crystal's structure and ground state.", "r²SCAN+rVV10 puts Cu's and Ag's filled d levels too high, so such a compound's gap is typically 0.6 to 1.1 eV too narrow, and can close."], "structure": {"cell": {"a": 6.309, "b": 7.274, "c": 9.978, "beta": 105.23}, "sites": [["Rb", "2e", 0.1567, 0.25, 0.3528], ["Ag", "2e", 0.5692, 0.25, 0.6966], ["Ag", "4f", 0.3084, 0.5493, 0.0442], ["Ge", "2e", 0.129, 0.25, 0.7758], ["S", "2e", 0.0414, 0.25, 0.982], ["S", "2e", 0.8609, 0.25, 0.5858], ["S", "4f", 0.3318, -0.0027, 0.7737]], "relaxed_in": "r²SCAN+rVV10", "starting_structure": "a calculated one from the Open Quantum Materials Database"}, "values": {"r²SCAN_gap_without_the_coupling_eV": 1.65, "r²SCAN_gap_with_the_coupling_eV": 1.64, "valence_top_at": "near k = (0.29, 0, −0.33)", "conduction_bottom_at": "Γ", "valence_spin_splitting_meV": 0, "valence_spin_splitting_coefficient_α_eV_Å": 0, "conduction_spin_splitting_meV": 0, "conduction_spin_splitting_coefficient_α_eV_Å": 0}, "ground_state": {"method": "r²SCAN+rVV10", "program": "dft", "energy_above_hull_meV_per_atom": 52, "magnetic_order": "none"}, "notes_on_the_results": {"notes": ["Without the coupling, neither edge is a threefold level that lies clear of the other bands, so no split-off energy is given."]}, "run_times": {"this_property": ["r²SCAN single point (18 atoms, 24 k-points): 17 s on 4 vCPUs (Intel Xeon).", "r²SCAN single point (18 atoms, 90 k-points): 11 s on 16 vCPUs (Intel Xeon).", "r²SCAN single point with band energies (18 atoms, 24 k-points, bands at 81 k-points): 19 s on 16 vCPUs (Intel Xeon).", "r²SCAN single point with band energies (18 atoms, 24 k-points, bands at 16 k-points): 24 s on 4 vCPUs (Intel Xeon).", "r²SCAN+SOC single point with band energies (18 atoms, 24 k-points, with a search for the band edges over many further k-points): 39 s on 16 vCPUs (Intel Xeon).", "Together these used 21 vCPU-minutes."]}}